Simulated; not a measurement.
{"formula": "Am2AlH7", "space_group": "C2/c", "property": "magnetic ground state among collinear orders", "method": {"name": "r²SCAN", "program": "dft", "known_error": "On compounds of Ce, Yb and the actinides in our tests, it told rightly whether a magnet has a net moment or is an antiferromagnet in 29 of 41, and gave moments to 30 of 43 that have no magnetic order."}, "notes": ["The moments are spins alone, and a site's is that within a sphere whose radius is about 0.4 of its atom's shortest bond.", "A label such as Am1 counts that element's sites, in the structure's order.", "The values with spin–orbit coupling rest on a further run, with no atom moved and the spins started along c. All the others leave it out.", "Nearly all the compounds of Am from which the hull is built are copies of like elements' compounds, so a missing competing phase is likelier than usual.", "A partly filled 5f shell has several states in r²SCAN, and a calculation can end in one that is up to 0.1 eV per atom above the lowest, with another gap and another ranking of the magnetic orders. In our tests, r²SCAN's volumes for metals with moments on americium ran from 4 to 15% too large. In our tests against measurement, r²SCAN bound trivalent americium too weakly, by about 0.8 eV for each Am atom, and tetravalent by 0.4. So it can make americium divalent where it really isn't.", "The moments on americium are the spins alone, without the orbital moment. In trivalent americium, the usual kind, the orbital moment cancels the spin, so americium may really have no moment.", "r²SCAN puts the filled 5f levels of americium too high and the empty ones too low, so the real gap may be much wider than r²SCAN's."], "caution": "Some of these results are doubtful; see the notes after them.", "structure": {"cell": {"a": 13.177, "b": 9.418, "c": 7.669, "beta": 115.82}, "sites": [["Am", "8f", 0.0933, 0.1751, 0.0174], ["Am", "8f", 0.1339, 0.4316, 0.4772], ["Al", "8f", 0.1724, 0.1478, 0.6864], ["H", "8f", 0.0606, 0.4, 0.1294], ["H", "8f", 0.0708, 0.0384, 0.6994], ["H", "8f", 0.0814, 0.1836, 0.4461], ["H", "8f", 0.0921, 0.2944, 0.7247], ["H", "8f", 0.2323, 0.2348, 0.3354], ["H", "8f", 0.2407, 0.0002, 0.6605], ["H", "8f", 0.2447, 0.3558, 0.0689]], "relaxed_in": "r²SCAN", "starting_structure": "a guess, made by putting other elements into another crystal's structure, with its cell estimated from like compounds, by learned potentials and a fit to DFT's volumes"}, "values": {"magnetic_order": "ferromagnetic", "kind_of_order_is_decided_in_this_method": true, "net_moment_μB_per_formula_unit": 14.0, "magnetisation_T": 1.52, "site_moments_μB": {"Am1": 6.0, "Am2": 5.92}, "with_spin_orbit": {"sizes_of_spin_moments_μB": {"Am": 5.76}, "net_spin_moment_μB_per_formula_unit": 13.7}, "without_it_on_the_same_k_points": {"sizes_of_spin_moments_μB": {"Am": 5.96}, "net_spin_moment_μB_per_formula_unit": 14.0}, "list_of_orders": [{"order": "parallel spins", "energy_meV_per_magnetic_atom": 0}, {"order": "spins opposed in half of the Am2–Am2 pairs at 3.73 Å, none of the Am1–Am2 pairs at 3.77 Å, none at 3.86 Å and half at 4.11 Å", "energy_meV_per_magnetic_atom": 19.0}, {"order": "spins opposed in none of the Am2–Am2 pairs at 3.73 Å, none of the Am1–Am2 pairs at 3.77 Å, none at 3.86 Å and half at 4.11 Å", "energy_meV_per_magnetic_atom": 20}, {"order": "spins opposed in all of the Am2–Am2 pairs at 3.73 Å, none of the Am1–Am2 pairs at 3.77 Å, all at 3.86 Å and none at 4.11 Å", "energy_meV_per_magnetic_atom": 24}]}, "ground_state": {"method": "r²SCAN", "program": "dft", "energy_above_hull_meV_per_atom": 0}, "notes_on_the_results": {"notes": ["By their coarse meshes of k-points, the list's energies can be several meV off.", "This is the lowest state found from 17 collinear starts. The list's distances and energies, per Am, are from rougher runs with fewer k-points, on the structure relaxed from parallel spins. With the two compared states relaxed and with the full k-points, the best other state lies 18.6 meV per Am higher. The gap depends on the magnetic order: on the k-points of the final runs in r²SCAN, an order with opposed spins at +18.6 meV per Am has a gap of about 0.4 eV, where the given order has none. The list leaves out further states, from +32 up."]}}